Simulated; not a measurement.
{"formula": "Fe3C", "space_group": "Pnma", "property": "magnetocrystalline anisotropy and orbital moments", "method": {"name": "r²SCAN with spin–orbit coupling, in the projected form, by second variation, summed by tetrahedra, without the spins' canting", "program": "dft", "known_error": "On 20 ferromagnetic metals in our tests, given their measured structures and orders, it had the measured easy direction for 16 and the anisotropy constant within a factor of two for 10, but another order can reverse its sign. r²SCAN has no unique form for spins that can tilt. On 60 random magnets with small cells, in the DFT code but with smearing, older PAW data and coarser k-meshes, the spin–orbit part in its multicollinear form, which we trust less, differed from the projected form's by a median of 21%, and had the other sign for 6."}, "notes": ["The anisotropy field is 2K/M, the magnetic hardness is √(K/μ₀M²), and the bound on the energy product is for a coercivity as large as that field.", "The anisotropy is for 0 K, and includes the dipolar energy. We haven't tested the orbital moments against measurements.", "An element's sites are numbered as they come in the structure.", "The remaining notes are on the crystal's structure and ground state.", "A real form can lie above another if it is made at high pressure or temperature. DFT can also misrank two forms, as r²SCAN puts rutile above anatase, and hcp Co above bcc.", "r²SCAN puts the magnetic metals Cr, Fe and Co too low in energy beside many of their compounds, so one that has been made can seem unstable, most of all where that element is among its competing phases.", "r²SCAN can give a metal moments that are too large, or that the real one lacks, and can choose the wrong order."], "caution": "The crystal's structure or ground state is in some doubt; see the notes after the results.", "structure": {"cell": {"a": 5.172, "b": 6.53, "c": 4.559}, "sites": [["Fe", "4c", 0.0394, 0.25, 0.1654], ["Fe", "8d", 0.1748, 0.0618, 0.6631], ["C", "4c", 0.3738, 0.25, 0.9386]], "relaxed_in": "r²SCAN", "starting_structure": "a measured one from the Crystallography Open Database"}, "values": {"anisotropy_constant_MJ_per_m3": 0.27, "anisotropy_energy_meV_per_magnetic_atom": 0.022, "easy_axis": "a", "hard_axis": "b", "direction_is_clear_of_the_k_point_error": true, "anisotropy_field_T": 0.32, "magnetic_hardness_parameter": 0.28, "bound_on_the_energy_product_kJ_per_m3": 460, "spin_magnetisation_T": 2.12, "orbital_moments_μB": {"spins along a": {"Fe1": 0.059, "Fe2": 0.056, "C": -0.002}, "spins along c": {"Fe1": 0.061, "Fe2": 0.05, "C": -0.002}}}, "measured": ["Measured: magnetic anisotropy constant 0.334 MJ/m³ (cementite, magnetocrystalline anisotropy energy).", "Measured: magnetic anisotropy constant 0.45 MJ/m³ (298 K).", "Measured: saturation magnetisation 1.2 T (cementite, saturation induction, approximate).", "Measured: saturation magnetisation 1.5 T.", "Measured: saturation magnetisation 1.24 T (cementite)."], "ground_state": {"method": "r²SCAN", "program": "dft", "energy_above_hull_meV_per_atom": 157, "magnetic_order": "ferromagnetic"}, "notes_on_the_results": {"notes": ["Spin–orbit coupling is added to the collinear state by second variation. In r²SCAN the spin moments within atomic spheres are Fe1 2.45, Fe2 2.33, C −0.17 μB.", "The easiest direction is a. Spins along c cost 0.0217 meV per magnetic atom more, and along b, the hardest, 0.0903. The barrier between the first two is K = 0.271 MJ/m³, to within about 0.024 from the k-points and how they are summed.", "In meV per magnetic atom, the energy along c less that along a is made of +0.0202 from spin–orbit coupling in second variation with smearing, +0.0030 from removing the smearing and −0.0015 from the dipolar fields between the atoms (without a sample's shape). Half the change in each element's spin–orbit energy is Fe +0.0194, C +0.0004. That splits what two elements cause together equally between them, and would add up to the first part if second order were exact.", "Orbital moments are means over a site's atoms, projected on orthogonalised (Löwdin) atomic orbitals, in second variation, and positive where parallel to the atom's spin.", "The dipolar part is summed over the spin density of the run without spin–orbit coupling. It leaves out each atom's field on itself, taking an atom to be all the points that lie nearest to it. With touching spheres as the atoms, it would be −0.0025 meV per magnetic atom, in place of −0.0015.", "In its projected form, r²SCAN sees the spin density only along the direction that is being tested, so a tilt of the spins away from that direction has no exchange field. Symmetry lets the spins cant when they lie along some of these directions. The projected form leaves out the energy of that canting, which can exceed the whole anisotropy, and reverse its sign.", "The finest k-mesh has 2,048 points. The directions' energies are summed on it by tetrahedra, which have no smearing but converge more slowly with the k-mesh. The density, the spin and orbital moments and the elements' shares have a Gaussian smearing of 0.1 eV. The PAW data and the cutoff, of 561 eV, are the defaults of the DFT code.", "The remaining notes are on the crystal's structure and ground state.", "Another structure of this formula, one from the Materials Project in space group P6_322, lies 8 meV per atom below the crystal."]}, "run_times": {"this_property": ["r²SCAN single point (16 atoms, 256 k-points, spin-polarised): 53 s on 8 vCPUs (Intel Xeon).", "NumPy and SciPy, dipolar sum over the spin density: 10 s on 8 vCPUs (Intel Xeon).", "r²SCAN single point with force-theorem magnetic anisotropy, continued from the converged state (16 atoms, 256 k-points, 2,048-point k-mesh for the non-self-consistent bands, spin-polarised): 10 min on 8 vCPUs (Intel Xeon).", "Together these used 92 vCPU-minutes."]}}